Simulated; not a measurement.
{"formula": "Sb4Te2Se", "space_group": "R-3m", "property": "electric field gradients and quadrupole couplings", "method": {"name": "r²SCAN+rVV10", "program": "dft", "known_error": "In our tests on 74 crystals, 83 quadrupole couplings of various elements lay typically 10% from the measured ones, and within 25% four times in five, though small ones can be far off."}, "notes": ["The gradients are for atoms at rest. Vzz is the tensor's principal value of largest size. A coupling is the size of eQVzz/h, for the isotope's tabulated quadrupole moment Q (Stone, IAEA, INDC(NDS)-0833, 2021). A site's number counts its element's sites in the structure's order.", "Spin–orbit coupling is left out, which can move the gradients at and beside Sb and Te. In our tests it moved some heavy elements' by next to nothing, and Bi's in Bi₂Se₃ by over half."], "caution": "Some of these results are doubtful; see the notes after them.", "structure": {"cell": {"a": 4.236, "c": 83.889}, "sites": [["Sb", "6c", 0, 0, 0.0328], ["Sb", "6c", 0, 0, 0.2473], ["Sb", "6c", 0, 0, 0.319], ["Sb", "6c", 0, 0, 0.4613], ["Te", "6c", 0, 0, 0.1849], ["Te", "6c", 0, 0, 0.3988], ["Se", "6c", 0, 0, 0.1069]], "relaxed_in": "r²SCAN+rVV10", "starting_structure": "a calculated one, made by putting other elements into a structure from the Materials Project or the Crystallography Open Database and relaxing it with the learned potential PET-OMat"}, "values": {"sites": {"Sb1": {"Vzz_1e21_V_per_m2": -6.49, "asymmetry": 0.0, "Vzz_axis": "along c", "isotope": "121Sb", "quadrupole_coupling_size_MHz": 85.2, "highest_NQR_line_MHz": 25.6}, "Sb2": {"Vzz_1e21_V_per_m2": -0.81, "asymmetry": 0.0, "Vzz_axis": "along c", "isotope": "121Sb", "quadrupole_coupling_size_MHz": 10.7, "highest_NQR_line_MHz": 3.21}, "Sb3": {"Vzz_1e21_V_per_m2": -5.5, "asymmetry": 0.0, "Vzz_axis": "along c", "isotope": "121Sb", "quadrupole_coupling_size_MHz": 72.2, "highest_NQR_line_MHz": 21.6}, "Sb4": {"Vzz_1e21_V_per_m2": -1.49, "asymmetry": 0.0, "Vzz_axis": "along c", "isotope": "121Sb", "quadrupole_coupling_size_MHz": 19.6, "highest_NQR_line_MHz": 5.89}, "Te1": {"Vzz_1e21_V_per_m2": -3.59, "asymmetry": 0.0}, "Te2": {"Vzz_1e21_V_per_m2": null}, "Se": {"Vzz_1e21_V_per_m2": 2.44, "asymmetry": 0.0}}}, "ground_state": {"method": "r²SCAN+rVV10", "program": "dft", "energy_above_hull_meV_per_atom": 4, "magnetic_order": "none"}, "notes_on_the_results": {"notes": ["In 10²¹ V/m², Vzz comes out as +0.06 (asymmetry 0.00) at Te2. That isn't given as a value, since it changes much with the k-points.", "At Sb2, a coarser mesh of k-points changes the gradient by 12%.", "At Sb4, a coarser mesh of k-points changes the gradient by 6%.", "By Löwdin's projections, Sb1's p orbital along the axis of Vzz holds 1.13 electrons, and the two across it 1.01 each on average; Sb3's p orbital along the axis of Vzz holds 1.11 electrons, and the two across it 1.03 each on average; Sb4's p orbital along the axis of Vzz holds 0.90 electrons, and the two across it 0.88 each on average. These counts move charge from anions to cations, so they compare only between sites with like neighbours, and to about 0.03 electron. In our tests an imbalance of under 0.2 electron followed the gradient poorly.", "At Te1 and Se, a coarser mesh of k-points may change the gradient by up to a quarter, or by 0.04 × 10²¹ V/m² where it is small.", "The remaining notes are on the crystal's structure and ground state.", "The ground state's bands, in r²SCAN+rVV10, touch or overlap only slightly, and that functional can close a real gap.", "Spin–orbit coupling takes the ground state's density of states at the Fermi level from 0.04 to 0.08 per eV per atom."]}, "run_times": {"this_property": ["r²SCAN+rVV10 single point with electric field gradients, 2 runs (14 atoms): 16 s (256 k-points) and 26 s (529 k-points) on 16 vCPUs (AMD EPYC).", "r²SCAN+rVV10 single point (14 atoms, 256 k-points): 33 s on 16 vCPUs (AMD EPYC).", "Together these used 20 vCPU-minutes."]}}